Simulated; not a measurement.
{"formula": "NbNi6Zn5", "space_group": "P2/m", "property": "Bader charges", "method": {"name": "r²SCAN, with Bader's analysis of the density", "program": "our DFT code", "known_error": "In our tests on over 100 crystals, our DFT code's and VASP's mean charges of an element differed by 0.01 e in the median, and by about 0.3 e at most, in perchlorates, where our DFT code's match a calculation with all the electrons."}, "notes": ["Sites are numbered by element in the order of the structure's list, and are given only where an element's atoms differ by 0.05 e or more.", "A Bader charge is not an oxidation state: in a salt it's usually smaller, and in an alloy it also counts how the atoms share the space.", "Our own script averages the atoms' charges, and gives any maximum of the density on a bond between two like atoms of a non-metal or metalloid to those atoms.", "Electrons between the atoms, as in an electride, count as an atom's unless the density has a maximum there."], "structure": {"cell": {"a": 4.253, "b": 5.453, "c": 6.319, "beta": 98.76}, "sites": [["Nb", "1a", 0, 0, 0], ["Ni", "2j", 0.5, 0.2543, 0], ["Ni", "4o", 0.148, 0.2544, 0.3356], ["Zn", "1b", 0, 0.5, 0], ["Zn", "2m", 0.3552, 0, 0.6642], ["Zn", "2n", 0.3498, 0.5, 0.6695]], "relaxed_in": "r²SCAN", "starting_structure": "a calculated one from the Alexandria database"}, "values": {"mean_charges_e": {"Nb": 1.13, "Ni": -0.35, "Zn": 0.19}, "charges_of_unlike_sites_e": {"Ni1": -0.41, "Ni2": -0.31, "Zn1": 0.1, "Zn2": 0.19, "Zn3": 0.23}, "mean_basin_volumes_Å3": {"Nb": 12.9, "Ni": 12.4, "Zn": 11.5}}, "ground_state": {"method": "r²SCAN", "program": "our DFT code", "energy_above_hull_meV_per_atom": 32, "magnetic_order": "none"}, "run_times": {"this_property": ["Our DFT code, r²SCAN single point with Bader charges (12 atoms, 600 k-points): 31 s on 16 vCPUs (AMD EPYC)."]}}